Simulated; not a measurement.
{"formula": "Sr2Pd3CuAs4", "space_group": "P-4m2", "property": "relaxed structure and formation energy", "method": {"name": "r²SCAN", "program": "dft", "known_error": "On compounds other than oxides and halides in our tests, it missed measured formation enthalpies by 0.06 eV per atom and volumes by 1.6% on average. Its competing phases and elements may have used any of our builds. Put on one zero, their energies agreed within 0.13 meV per atom in nine of ten, but about one magnetic run in fifty ended in another state."}, "notes": ["A learned potential took the relaxation's first steps, and DFT finished it. No distortion of lower symmetry was looked for, except any that an order of spins or orbitals brings, so the crystal may be unstable against one.", "The hull is built from a list of measured and predicted phases of these elements, in the same method. Most of those were relaxed by a learned potential and then loosely by DFT, which in a few left the potential's cell as it was.", "In our tests the cohesive energies of 22 transition metals missed by 0.4 eV per atom on average, and a compound carries its elements' errors in proportion.", "The states at the Fermi level are averaged over about 0.1 eV.", "A label such as Pd1 counts that element's sites, in the structure's order.", "The formation energy is relative to fcc Sr (ferromagnetic in r²SCAN, unlike the real metal; the moments lower that metal by about 8 meV per Sr atom), fcc Pd (ferromagnetic in r²SCAN, unlike the real metal; the moments lower that metal by about 10 meV per Pd atom), fcc Cu and black As (not its usual form).", "Our list of phases has no other structure of this formula, so none was compared."], "structure": {"cell": {"a": 4.408, "c": 10.155}, "sites": [["Sr", "2g", 0, 0.5, 0.2478], ["Pd", "1a", 0, 0, 0], ["Pd", "2g", 0, 0.5, 0.6218], ["Cu", "1b", 0.5, 0.5, 0], ["As", "1c", 0.5, 0.5, 0.5], ["As", "1d", 0, 0, 0.5], ["As", "2g", 0, 0.5, 0.8701]], "relaxed_in": "r²SCAN", "before_relaxation": {"source": "a calculated one from the Alexandria database", "space_group": "P-4m2", "cell": {"a": 4.446, "c": 10.245}, "sites": [["Sr", "2g", 0, 0.5, 0.2464], ["Pd", "1a", 0, 0, 0], ["Pd", "2g", 0, 0.5, 0.624], ["Cu", "1b", 0.5, 0.5, 0], ["As", "1c", 0.5, 0.5, 0.5], ["As", "1d", 0, 0, 0.5], ["As", "2g", 0, 0.5, 0.8716]]}}, "values": {"formation_energy_eV_per_atom": -0.771, "energy_above_hull_meV_per_atom": 16, "cohesive_energy_eV_per_atom": 3.9, "band_gap_eV": 0.0, "states_at_fermi_level_per_eV_per_atom": 0.37, "unenhanced_sommerfeld_coefficient_mJ_per_K2_per_mol_of_atoms": 0.87, "density_g_per_cm3": 7.22, "volume_Å3_per_atom": 19.73, "magnetic_order": "none", "dimensions_of_bonding": 3, "is_polar": false, "nearest_neighbours_Å": {"Pd–As": 2.52, "Cu–As": 2.57, "Sr–As": 3.34}, "neighbours": {"Sr": "8 As (4 at 3.34 and 4 at 3.38 Å), 6 Pd (2 at 3.35 and 4 at 3.39 Å) and 2 Cu at 3.35 Å [1 more As at 3.84 Å]", "Pd1": "4 As at 2.57 Å and 4 Cu at 3.12 Å [PdAs₄ tetrahedron, angles 105 to 118°]", "Pd2": "5 As (1 at 2.52 and 4 at 2.53 Å) [distorted PdAs₅ square pyramid]", "Cu": "4 As at 2.57 Å and 4 Pd at 3.12 Å [CuAs₄ tetrahedron, angles 105 to 118°]", "As1 and As2": "4 Pd at 2.53 Å and 4 Sr at 3.38 Å", "As3": "3 Pd (1 at 2.52 and 2 at 2.57 Å), 2 Cu at 2.57 Å and 4 Sr at 3.34 Å"}, "shortest_distances_of_other_pairs_Å": {"Pd–Pd": 3.98}, "lowest_mixture_of_other_formulas": [{"formula": "Sr2Pd3As3", "space_group": "Immm", "share_of_atoms": 0.509, "formation_energy_eV_per_atom": -0.951, "structure_is_by_analogy": true}, {"formula": "SrPd4As6", "space_group": "C2/c", "share_of_atoms": 0.3, "formation_energy_eV_per_atom": -0.581, "structure_is_by_analogy": true}, {"formula": "SrCuAs", "space_group": "P6_3/mmc", "share_of_atoms": 0.136, "formation_energy_eV_per_atom": -0.944, "structure_is_from": "the Materials Project"}, {"formula": "Cu", "share_of_atoms": 0.054}], "energy_above_that_mixture_meV_per_atom": 16}, "notes_on_the_results": {"notes": ["Through its 8 As, Sr shares faces with 4 Sr and 5 Pd, edges with 4 Sr, 2 Pd and 2 Cu, and corners with 4 Sr, 8 Pd and 4 Cu. Through its 4 As, Pd1 shares edges with 4 Sr and 4 Cu, and corners with 8 Sr and 8 Pd (Pd–As–Pd 118 to 121°). Through its 5 As, Pd2 shares faces with 5 Sr, edges with 4 Pd, and corners with 4 Sr, 6 Pd (Pd–As–Pd 121°) and 2 Cu. Through its 4 As, Cu shares edges with 4 Sr and 4 Pd, and corners with 8 Sr, 4 Pd and 4 Cu (Cu–As–Cu 118°).", "No lower state came from starting with parallel spins."]}, "run_times": {"relaxation_and_ground_state": ["The learned potential PET-MAD, first guess at the structure, which DFT may not use (10 atoms): 13 s on 4 vCPUs (AMD EPYC).", "r²SCAN single point, 5 runs (10 atoms): from 12 s (192 k-points, light settings) to 31 s (432 k-points) on 4 vCPUs, summing to 1.8 min.", "r²SCAN relaxation (10 atoms, 196 k-points, 4 steps): 29 s on 4 vCPUs (AMD EPYC).", "r²SCAN single point with band energies (10 atoms, 256 k-points, bands at 115 k-points): 15 s on 16 vCPUs (AMD EPYC).", "Together these used 14 vCPU-minutes."]}}